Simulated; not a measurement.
{"formula": "CsSb2Br7", "space_group": "P-1", "property": "refractive index and optical absorption", "method": {"name": "r²SCAN+rVV10 by independent particles, moved to HSE06's gap, without excitons, local fields, phonons or spin–orbit coupling", "program": "dft", "known_error": "In our tests on 54 crystals with direct gaps over 1.2 eV, it missed the refractive index measured below the gap by 3% on average, while Abbe numbers were about a quarter too high, and absorption near the edge was often only half the measured."}, "notes": ["If p, d or f levels of Sb form a band edge, spin–orbit coupling mixes them, which can brighten a weak or forbidden transition, though not one that parity forbids, and can shrink the spread between polarisations.", "The onsets share the error of HSE06's gap. In our tests on 31 oxides and halides of Zn, Cd, Ga, In, Ge, Sn or Sb, HSE06's gap was nearly always narrower than the measured one, by 0.55 eV on average.", "Coordinates of k are in the reciprocal axes of the conventional cell.", "The remaining notes are on the crystal's structure and ground state.", "The gap of a halide in r²SCAN+rVV10 is typically 25 to 35% too narrow, by our tests.", "With spin–orbit coupling a gap in r²SCAN+rVV10 is usually too narrow, so it needn't be nearer the real one than the gap without."], "caution": "Some of these results are doubtful; see the notes after them.", "structure": {"cell": {"a": 7.534, "b": 9.423, "c": 10.447, "alpha": 77.68, "beta": 84.51, "gamma": 76.98}, "sites": [["Cs", "2i", 0.1077, 0.1499, 0.1826], ["Sb", "2i", 0.1895, 0.2913, 0.5633], ["Sb", "2i", 0.3696, 0.6496, 0.1203], ["Br", "2i", 0.0087, 0.7804, 0.1624], ["Br", "2i", 0.1187, 0.6436, 0.558], ["Br", "2i", 0.2338, 0.0156, 0.5558], ["Br", "2i", 0.2562, 0.4823, 0.9424], ["Br", "2i", 0.3802, 0.8651, 0.9249], ["Br", "2i", 0.3883, 0.3428, 0.3449], ["Br", "2i", 0.4588, 0.8066, 0.2835]], "relaxed_in": "r²SCAN+rVV10", "starting_structure": "a guess, made by putting other elements into another crystal's structure, and relaxing or resizing it with learned potentials"}, "values": {"refractive_index_at_long_wavelengths": 2.17, "electronic_permittivity": 4.71, "refractive_index_at_589_nm": 2.31, "refractive_index_at_589_nm_by_polarisation": {"at 32° from b": 2.27, "at 24° from c": 2.3, "at 28° from a": 2.35}, "birefringence_at_long_wavelengths": 0.055, "birefringence_at_589_nm": 0.074, "abbe_number": 11, "onset_of_direct_absorption_at_1_per_μm_eV": 3.48, "onset_above_band_gap_eV": 0.05, "onset_of_direct_absorption_at_10_per_μm_eV": 3.55, "direct_absorption_at_589_nm_per_μm": 0, "efficiency_of_an_ideal_solar_cell_0.5_μm_thick_by_direct_absorption_percent": 1.3}, "ground_state": {"method": "r²SCAN+rVV10", "program": "dft", "energy_above_hull_meV_per_atom": 0, "magnetic_order": "none"}, "notes_on_the_results": {"notes": ["Every transition is moved up by 0.48 eV, which makes the least direct gap 3.47 eV, as in HSE06. The band gap in HSE06 is 3.43 eV, and without phonons nothing is absorbed between the two.", "The transition across r²SCAN+rVV10's least direct gap, at a point near k = (0.12, 0.24, −0.09), is weak: its Kane energy 2|p|²/m is 0.56 eV, as a mean over polarisations. The first transition at that point whose mean Kane energy is 1 eV or more lies 0.27 eV higher. But absorption is strong just above that gap, so the transition across the least direct gap doesn't describe the edge.", "Some polarisation reaches 1 per μm at 3.47 eV, and at 3.55 eV all of them do, a spread of 0.09 eV. The first polarisation lies at 36° from b and the last at 22° from c, 85° apart.", "Up to 10 eV, the mean ε₂, smoothed by 0.1 eV, has peaks of 8.1 at 5.3 eV and 3.5 at 8.7 eV.", "Spin–orbit coupling, which is left out, narrows the least direct gap by 0.14 eV, and may move the onsets by as much."]}, "run_times": {"this_property": ["HSE06 single point with band energies (20 atoms, 12 k-points, bands at 11 k-points): 42 s on 32 vCPUs (Intel Xeon).", "r²SCAN+rVV10 single point with independent-particle optics (20 atoms, 30 k-points, 208 bands, k·p interpolation between the k-points): 1.7 min on 16 vCPUs (Intel Xeon).", "r²SCAN+rVV10 single point with independent-particle optics (20 atoms, 30 k-points, 1 k-point for the optics, 48 empty bands): 45 s on 16 vCPUs (Intel Xeon).", "Together these used 62 vCPU-minutes."]}}